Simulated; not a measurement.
{"series": "Guests making the same hops into vacancies of amorphous TiSi, in which only the guest changes", "guest": "Au", "host": "amorphous TiSi", "what": "One Au atom on a site of Ti, hopping into a vacancy of that site's element beside it. A real glass needn't diffuse by vacancies, which can close up, above all when it's warm.", "method": "Plane-wave PAW DFT in our DFT code, in neutral cells at the host's own lattice, with a Gaussian smearing of 0.1 eV and no vibrational terms. r²SCAN relaxed the atoms to about 0.025 eV/Å, and ran climbing-image elastic bands to 0.06, at the one k-point (¼, ¼, ¼) and without the program's default test that a top has only one unstable direction. Its energies are single points with a search for lower electronic states, on a shifted 2×2×2 mesh, with a smooth cutoff centred on 510 eV, and are extrapolated to no smearing. PBEsol and RPBE have the same structures, scaled to the host's volume in that functional, with no relaxation or search of their own, so a very low barrier can come out negative. They start from r²SCAN's state, or for a foreign guest from V to Ni afresh, with a moment on it.", "search": "The learned potential PET-MAD-S 1.6 tried 24 random vacancies, each with up to three of its nearest like atoms. 23 stayed open at both ends of a hop with a barrier, and each took its easiest such hop. r²SCAN ran 12 of them for the host's own atom, and these are among those that it confirmed. So they aren't a fair sample of all its sites, and probably favour that atom over a guest. A guest starts from that atom's band. The potential also relaxed three bowed paths for it, and r²SCAN ran the lowest that went another way, if that was about as low. Other neighbours' hops, and the vacancy's way back round the guest, weren't tried.", "definitions": "The substitution energy is that of exchanging a host atom for the guest, with both elements as reservoirs. It and the binding count from any lower state to which the host relaxed once its atom was put back (host_settled_by_eV). A vacancy's formation energy is against its own element too. The binding is positive where the guest makes the vacancy cheaper to form. The barrier is the path's top over its start. The activation over the host's own atom is the guest's barrier, less that atom's on the same hop and less the binding. An element's reference is its crystal, relaxed in each functional: face-centred cubic Au; hexagonal close-packed Ti. A rate is (kT/h) exp(−barrier/kT), with that prefactor assumed, for a guest that is already at the start. It ignores the hop back, and so is no rate of diffusion. Neighbours lie within 0.45 Å of the sum of the two covalent radii. Charges and volumes are Bader's, and are null where the program warned of unstable basins at or beside the guest, and for Be, whose charges proved erratic. Moments are Hirshfeld's, and in a host that is otherwise no magnet a small one on the cell alone may be an artefact. atoms_near lists those within 3.6 Å of the guest, by their x, y and z from it in Å. band is at the one k-point, and gives each image's distance of the guest from its start in Å, and its energy in eV. Of the other bands, an unfinished one was usually stopped as too high, so its top is no saddle, and one to no well ends under 0.05 eV below its top. band's_warnings are the program's own codes. estimated_change_at_a_relaxed_volume_eV comes from the pressures and the bulk modulus, and isn't included in any value.", "lab_check": "This sort of host hasn't been checked. In metallic glasses, changes between guests in the main method's mean activation over the host's own atom missed those in measured activation energies of diffusion by 105% of their size.", "known_errors": "Sites differ, and one guest's barriers in one host scatter by a median 60% of their mean. A missed path leaves a barrier too high. Twice as many bowed paths from another seed moved 48 barriers by a mean of 0.000 eV (0.0% of their mean size). Going from the one k-point to the mesh moved 1309 barriers of voids and vacancies by a mean of 0.05 eV (5% of their mean size), and a 3×3×3 mesh then moved 16 voids' barriers by a mean of 0.02 eV (1% of their mean size). VASP's r²SCAN, on the same structures, differed from 23 barriers by a mean of 0.005 eV (0.5% of their mean size). The test of a top's order left 13 voids' barriers unchanged, 12 of them in metallic glasses. Three more, in trial cells of nitrides, gave no comparison, as the repeat found a lower start. No larger cell was tried.", "the_host": {"cells": "3 periodic cells with no surface, chosen from four or five for a low energy and no strong Bragg peak, though so small a cell can be partly ordered or demixed. Learned potentials quenched them from the melt (NEP89, under 1 GPa, at about 2, 10 and 30 K/ps). The learned PET-MAD-S 1.6 annealed each briefly and kept whichever of 450 or more local disturbances, swaps of unlike atoms among them, lowered it, and r²SCAN relaxed it to about zero stress. Such a glass can still settle further, and a deposited film can be more porous, less pure or crystalline.", "atoms_in_a_cell": {"Si": 54, "Ti": 54}, "in_r²SCAN_without_spin": {"density_g_cm3": 4.21, "one_cell's_rough_bulk_modulus_GPa": 140, "states_at_the_Fermi_level_per_eV_and_atom": 0.58, "mean_Bader_charges_e": {"Si": -1.16, "Ti": 1.16}}}, "over_the_hops": {"on_Ti_sites": {"substitution_energy_eV": {"count": 4, "mean": {"r²SCAN": 1.44, "PBEsol": 1.26, "RPBE": 1.26}, "r²SCAN's_range": [1.08, 1.87], "r²SCAN's_standard_error": 0.19, "methods'_agreement_beyond_0.05_eV": {"on_each_member's_sign": {"agree": 4, "disagree": 0}, "on_each_pair's_order": {"agree": 5, "disagree": 0, "too_close_to_tell": 1}}}, "binding_to_the_vacancy_eV": {"count": 1, "mean": {"r²SCAN": 0.59, "PBEsol": 0.56, "RPBE": 0.51}, "methods'_agreement_beyond_0.05_eV": {"on_each_member's_sign": {"agree": 1, "disagree": 0}}}, "barrier_eV": {"count": 1, "mean": {"r²SCAN": 0.28, "PBEsol": 0.49, "RPBE": 0.29}, "methods'_agreement_beyond_0.05_eV": {"on_each_member's_sign": {"agree": 1, "disagree": 0}}}, "activation_over_the_host's_own_atom_eV": {"count": 1, "mean": {"r²SCAN": -1.0, "PBEsol": -0.56, "RPBE": -0.8}, "methods'_agreement_beyond_0.05_eV": {"on_each_member's_sign": {"agree": 1, "disagree": 0}}}}}, "hops": [{"hop": 1, "cell": 1, "between_sites_of": "Ti", "no_barrier": "The guest hardly rests at its start, as its path rises by under 0.05 eV, on the band or in the single points.", "no_binding": "The pair falls from its start with hardly any barrier, so that is no resting place.", "substitution_energy_eV": {"r²SCAN": 1.16, "PBEsol": 1.01, "RPBE": 0.97}, "barrier_of_the_host's_own_atom_eV": {"r²SCAN": 0.79, "PBEsol": 0.83, "RPBE": 0.7}, "vacancy's_formation_energy_with_no_guest_eV": {"r²SCAN": 2.57, "PBEsol": 2.69, "RPBE": 2.38}, "in_r²SCAN": {"with_no_vacancy": {"distance_from_the_site_Å": 0.3, "neighbours": {"Si": {"count": 3, "shortest_Å": 2.58, "mean_Å": 2.74}, "Ti": {"count": 7, "shortest_Å": 2.7, "mean_Å": 2.93}}, "charge_e": -1.11, "volume_Å³": 21.6, "moment_μB": 0.0}, "at_the_start": {"neighbours": {"Si": {"count": 3, "shortest_Å": 2.63, "mean_Å": 2.73}, "Ti": {"count": 6, "shortest_Å": 2.69, "mean_Å": 2.93}}, "charge_e": -0.98, "volume_Å³": 22.2, "moment_μB": 0.0, "atoms_near": "Si -1.13 1.15 2.07; Si 2.22 1.16 -0.97; Ti 1.77 1.04 1.75; Ti 0.04 1.46 -2.40; Si -1.62 2.32 -0.54; Ti -2.85 0.04 0.60; Ti -1.30 -1.87 -1.90; Si -1.61 -2.35 0.86; Si 1.93 -1.95 1.17; Ti -0.11 -1.17 2.76; Si -2.45 0.42 -1.93; Si 0.45 -3.13 -0.49; Ti 0.74 3.13 0.14; Si 0.51 -0.80 -3.41"}}}, {"hop": 2, "cell": 1, "between_sites_of": "Ti", "doubts": ["At the start, the guest lies over 1 Å from its place in the hop of the host's own atom."], "barrier_eV": {"r²SCAN": 0.28, "PBEsol": 0.49, "RPBE": 0.29}, "end_over_start_eV": {"r²SCAN": 0.17, "PBEsol": 0.34, "RPBE": 0.19}, "substitution_energy_eV": {"r²SCAN": 1.87, "PBEsol": 1.57, "RPBE": 1.62}, "binding_to_the_vacancy_eV": {"r²SCAN": 0.59, "PBEsol": 0.56, "RPBE": 0.51}, "activation_over_the_host's_own_atom_eV": {"r²SCAN": -1.0, "PBEsol": -0.56, "RPBE": -0.8}, "barrier_of_the_host's_own_atom_eV": {"r²SCAN": 0.69, "PBEsol": 0.48, "RPBE": 0.59}, "vacancy's_formation_energy_with_no_guest_eV": {"r²SCAN": 2.22, "PBEsol": 2.21, "RPBE": 2.04}, "log10_of_the_hop's_rate_per_s": {"100 °C": {"r²SCAN": 9.1, "PBEsol": 6.2, "RPBE": 9.0, "spread": 2.9}, "400 °C": {"r²SCAN": 11.1, "PBEsol": 9.5, "RPBE": 11.0, "spread": 1.6}}, "in_r²SCAN": {"with_no_vacancy": {"distance_from_the_site_Å": 0.5, "neighbours": {"Si": {"count": 5, "shortest_Å": 2.48, "mean_Å": 2.62}, "Ti": {"count": 5, "shortest_Å": 2.75, "mean_Å": 2.97}}, "charge_e": -1.01, "volume_Å³": 20.3, "moment_μB": 0.0}, "at_the_start": {"neighbours": {"Si": {"count": 6, "shortest_Å": 2.49, "mean_Å": 2.64}, "Ti": {"count": 4, "shortest_Å": 2.86, "mean_Å": 3.03}}, "charge_e": -1.0, "volume_Å³": 21.5, "moment_μB": 0.0, "atoms_near": "Si 1.10 2.12 -0.72; Si 0.55 -0.10 -2.44; Si -2.07 -1.57 0.07; Si -1.86 1.12 1.45; Si 0.87 -2.31 1.32; Ti 0.16 -2.51 -1.37; Si 1.52 -0.33 2.40; Ti 0.46 2.02 2.05; Ti -0.98 -0.90 2.65; Si -1.81 -0.53 -2.77; Ti -1.55 3.00 -0.25; Si -3.27 1.02 -0.49"}, "at_the_top": {"neighbours": {"Si": {"count": 4, "shortest_Å": 2.39, "mean_Å": 2.5}, "Ti": {"count": 3, "shortest_Å": 2.91, "mean_Å": 2.96}}, "charge_e": -1.02, "volume_Å³": 22.3, "moment_μB": 0.0, "atoms_near": "Si 0.01 2.35 -0.46; Si -0.57 -0.03 -2.41; Si -0.59 -2.10 1.18; Si 0.42 -0.34 2.59; Ti -0.88 -2.42 -1.36; Ti 2.15 1.54 1.23; Si 2.73 -1.01 0.69; Ti -0.64 2.05 2.18; Si 1.66 -2.54 -1.04; Si -3.05 -1.69 0.36; Si -2.91 1.18 1.61"}, "moving_most_across_the_top": "the guest", "at_the_end": {"neighbours": {"Si": {"count": 5, "shortest_Å": 2.47, "mean_Å": 2.57}, "Ti": {"count": 5, "shortest_Å": 2.96, "mean_Å": 3.07}}, "charge_e": -1.01, "volume_Å³": 22.0, "moment_μB": 0.0}, "jump_Å": 2.42, "neighbours_left_behind": 7, "other_atoms_that_moved_over_1_Å": ["Si 1.1"], "band": [[0.0, 0.0], [0.0, 0.0], [0.0, -0.01], [0.0, 0.06], [0.4, 0.16], [0.8, 0.26], [1.1, 0.32], [1.7, 0.3], [2.1, 0.22], [2.3, 0.16], [2.4, 0.13]], "band's_warnings": ["neb_end_point"], "moved_with_spin": false, "rise_in_the_cell's_pressure_from_start_to_top_GPa": 0.59, "estimated_change_at_a_relaxed_volume_eV": {"barrier": 0.02}}}, {"hop": 3, "cell": 2, "between_sites_of": "Ti", "no_barrier": "The guest hardly rests at its start, as its path rises by under 0.05 eV, on the band or in the single points.", "no_binding": "The pair falls from its start with hardly any barrier, so that is no resting place.", "substitution_energy_eV": {"r²SCAN": 1.08, "PBEsol": 0.94, "RPBE": 0.98}, "barrier_of_the_host's_own_atom_eV": {"r²SCAN": 1.09, "PBEsol": 1.05, "RPBE": 1.0}, "vacancy's_formation_energy_with_no_guest_eV": {"r²SCAN": 1.97, "PBEsol": 2.03, "RPBE": 1.84}, "in_r²SCAN": {"with_no_vacancy": {"distance_from_the_site_Å": 0.2, "neighbours": {"Si": {"count": 4, "shortest_Å": 2.52, "mean_Å": 2.61}, "Ti": {"count": 8, "shortest_Å": 2.82, "mean_Å": 3.05}}, "charge_e": -1.12, "volume_Å³": 21.8, "moment_μB": 0.0}, "at_the_start": {"neighbours": {"Si": {"count": 4, "shortest_Å": 2.51, "mean_Å": 2.6}, "Ti": {"count": 7, "shortest_Å": 2.77, "mean_Å": 3.1}}, "charge_e": -0.97, "volume_Å³": 22.4, "moment_μB": 0.0, "atoms_near": "Si 2.21 0.08 -1.19; Si -1.14 -1.57 -1.71; Si -1.95 1.66 0.50; Si -1.13 1.71 -1.77; Ti -2.62 -0.84 0.29; Si 2.52 1.21 0.92; Ti 1.04 0.07 2.76; Ti 0.32 0.10 -3.03; Ti 0.38 2.72 1.35; Ti 1.36 -2.22 -1.79; Si -1.37 -1.08 2.75; Ti 1.32 2.61 -1.54; Ti 2.92 -1.44 0.87"}}}, {"hop": 4, "cell": 3, "between_sites_of": "Ti", "no_barrier": "The guest hardly rests at its start, as its path rises by under 0.05 eV, on the band or in the single points.", "no_binding": "The pair falls from its start with hardly any barrier, so that is no resting place.", "substitution_energy_eV": {"r²SCAN": 1.64, "PBEsol": 1.51, "RPBE": 1.45}, "barrier_of_the_host's_own_atom_eV": {"r²SCAN": 1.08, "PBEsol": 1.18, "RPBE": 1.02}, "vacancy's_formation_energy_with_no_guest_eV": {"r²SCAN": 2.47, "PBEsol": 2.56, "RPBE": 2.29}, "in_r²SCAN": {"with_no_vacancy": {"distance_from_the_site_Å": 0.8, "neighbours": {"Si": {"count": 3, "shortest_Å": 2.41, "mean_Å": 2.57}, "Ti": {"count": 6, "shortest_Å": 2.93, "mean_Å": 3.09}}, "charge_e": -0.93, "volume_Å³": 22.9, "moment_μB": 0.0}, "at_the_start": {"neighbours": {"Si": {"count": 3, "shortest_Å": 2.49, "mean_Å": 2.61}, "Ti": {"count": 4, "shortest_Å": 2.92, "mean_Å": 3.02}}, "charge_e": -0.8, "volume_Å³": 23.4, "moment_μB": 0.0, "cell's_moment_μB": 0.8, "atoms_near": "Si -0.16 -1.06 2.25; Si 1.68 1.83 0.10; Si -1.50 -2.17 -1.12; Ti -2.19 0.65 1.82; Ti 0.78 -2.83 -0.12; Si 1.66 -1.28 -2.14; Ti 3.03 -0.31 -0.07; Si -1.84 -0.34 -2.52; Ti 0.60 1.51 2.70; Si -3.03 1.54 -0.54; Ti -2.10 -2.37 1.40; Si 0.59 2.74 -2.04; Si 2.25 -1.24 2.37; Si 0.08 0.63 -3.46"}}}], "run_times": ["r²SCAN relaxations and elastic bands in our DFT code, for a hop into a vacancy, 4 runs (107 atoms): 23 to 32 s each on one H200.", "searches for lower electronic states, and single points in r²SCAN, PBEsol and RPBE, in our DFT code, 6 runs (107 to 108 atoms): 31 to 106 s each on one H200.", "a search for paths on the learned potential PET-MAD-S 1.6, 4 runs (107 atoms): 444 to 668 s each on 4 vCPUs (AMD EPYC).", "r²SCAN relaxations and elastic bands in our DFT code, for a hop into a vacancy, 4 runs (107 atoms): 27 to 65 s each on one H100.", "searches for lower electronic states, and single points in r²SCAN, PBEsol and RPBE, in our DFT code, 9 runs (107 to 108 atoms): 35 to 141 s each on one H100.", "r²SCAN relaxations in our DFT code, of a guest on the host's site, 4 runs (108 atoms): 134 to 249 s each on 8 vCPUs (AMD EPYC, Intel Xeon).", "r²SCAN relaxation of an element's crystal in our DFT code, 2 runs (1 to 2 atoms): 7 to 12 s each on 8 vCPUs (AMD EPYC).", "PBEsol relaxation of an element's crystal in our DFT code, 2 runs (1 to 2 atoms): 7 to 8 s each on 8 vCPUs (AMD EPYC).", "RPBE relaxation of an element's crystal in our DFT code, 2 runs (1 to 2 atoms): 7 to 8 s each on 8 vCPUs (AMD EPYC)."]}